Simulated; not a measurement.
{"formula": "RuZn5", "space_group": "Cmmm", "property": "electric field gradients and quadrupole couplings", "method": {"name": "r²SCAN", "program": "dft", "known_error": "In our tests on 74 crystals, none a known magnet or with a U, 83 quadrupole couplings lay typically 10% from the measured ones, but small ones can be far off, and in four salts with nearly degenerate d orbitals Fe's Mössbauer splittings were mostly 1.6 to 3 times too large."}, "notes": ["The gradients are for atoms at rest. Vzz is the tensor's principal value of largest size. A coupling is the size of eQVzz/h, for the isotope's tabulated quadrupole moment Q (Stone, IAEA, INDC(NDS)-0833, 2021). A site's number counts its element's sites in the structure's order.", "The gradients are those of the magnetic state, whose order, uneven filling of the orbitals or slight distortion can give a site a gradient or an asymmetry that the structure's symmetry forbids. Where it makes a site's atoms differ, the largest is given. An NQR line leaves out the hyperfine field of that order, which would split it.", "The remaining notes are on the crystal's structure and ground state.", "r²SCAN can give a metal moments that are too large, or that the real one lacks, and can choose the wrong order."], "caution": "Some of these results are doubtful; see the notes after them.", "values": {"sites": {"Ru": {"Vzz_1e21_V_per_m2": -5.48, "asymmetry": 0.25, "isotope": "101Ru", "quadrupole_coupling_size_MHz": 61.0, "highest_NQR_line_MHz": 18.1}, "Zn1": {"Vzz_1e21_V_per_m2": 5.97, "asymmetry": 0.1, "Vzz_axis": "along b", "isotope": "67Zn", "quadrupole_coupling_size_MHz": 17.6, "highest_NQR_line_MHz": 5.27}, "Zn2": {"Vzz_1e21_V_per_m2": 1.97, "asymmetry": 0.54, "Vzz_axis": "along c", "isotope": "67Zn", "quadrupole_coupling_size_MHz": 5.8, "highest_NQR_line_MHz": 1.66}, "Zn3": {"Vzz_1e21_V_per_m2": 3.09, "asymmetry": 0.96, "Vzz_axis": "along a", "isotope": "67Zn", "quadrupole_coupling_size_MHz": 9.12, "highest_NQR_line_MHz": 2.43}}}, "structure": {"cell": {"a": 3.736, "b": 11.796, "c": 3.722}, "sites": [["Ru", "2a", 0, 0, 0], ["Zn", "2c", 0.5, 0, 0.5], ["Zn", "4i", 0, 0.3353, 0], ["Zn", "4j", 0, 0.1666, 0.5]], "relaxed_in": "r²SCAN", "starting_structure": "a calculated one from the Alexandria database"}, "ground_state": {"method": "r²SCAN", "program": "dft", "energy_above_hull_meV_per_atom": 66, "magnetic_order": "antiferromagnetic", "kind_of_order_is_decided_in_this_method": false}, "notes_on_the_results": {"notes": ["At Ru, a coarser mesh of k-points may change the gradient by up to a quarter, or by 0.04 × 10²¹ V/m² where it is small.", "Where the asymmetry is near 1, Vzz's sign and axis say little.", "The remaining notes are on the crystal's structure and ground state.", "Another structure of this formula, one from Alexandria in space group Immm, lies 38 meV per atom below the crystal.", "The magnetic order is undecided, since the lowest states are too close to rank with confidence.", "The ground state leaves out spin–orbit coupling, which is strong on Ru, and can change or remove the moments, and with them the order and any gap."]}, "run_times": {"this_property": ["r²SCAN single point with electric field gradients, 2 runs (12 atoms, spin-polarised): 21 s (540 k-points) and 47 s (1,144 k-points) on 16 vCPUs (Intel Xeon)."]}}